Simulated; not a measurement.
{"formula": "Fe2ZrO5", "space_group": "Cmcm", "property": "band gap", "method": {"name": "HSE06, without phonons or spin–orbit coupling", "program": "dft", "known_error": "In our tests on 44 magnetic insulators of 3d metals, HSE06 missed the measured gap, mostly an edge of absorption, by 0.7 eV on average, and was usually too wide."}, "notes": ["Whether the gap is direct is judged in the zone of the magnetic cell, which is twice as large as the crystal's primitive cell and folds its bands.", "Excitations within a partly filled d shell can absorb light far below this gap.", "The remaining notes are on the crystal's structure and ground state.", "r²SCAN+U can choose the wrong magnetic order, or give one to a crystal that really has none."], "caution": "The crystal's structure or ground state is in some doubt; see the notes after the results.", "structure": {"cell": {"a": 3.797, "b": 10.041, "c": 10.428}, "sites": [["Fe", "8f", 0, 0.1363, 0.0547], ["Zr", "4c", 0, 0.8099, 0.25], ["O", "4c", 0, 0.2308, 0.25], ["O", "8f", 0, 0.045, 0.6159], ["O", "8f", 0, 0.3076, 0.5697]], "relaxed_in": "r²SCAN+U (U = 2.5 eV on Fe)", "starting_structure": "a calculated one from the Open Quantum Materials Database"}, "values": {"band_gap_eV": 3.68, "gap_type": "indirect", "least_direct_gap_eV": 3.71, "sizes_of_the_largest_moments_within_atomic_spheres_μB": {"Fe": 3.95, "O": 0.24}}, "ground_state": {"method": "r²SCAN+U", "program": "dft", "energy_above_hull_meV_per_atom": 72, "band_gap_eV": 2.65, "magnetic_order": "antiferromagnetic"}, "notes_on_the_results": {"notes": ["The remaining notes are on the crystal's structure and ground state.", "In its magnetic order, a distortion strains the crystal by up to 0.2%, which is averaged out in the structure that is given."]}, "run_times": {"this_property": ["HSE06 single point with band energies (32 atoms, 24 k-points, bands at 6 k-points, spin-polarised): 1.8 min on 16 vCPUs (AMD EPYC)."]}}